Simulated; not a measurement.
{"formula": "CrNiPd4", "space_group": "C2/m", "property": "magnetocrystalline anisotropy and orbital moments", "method": {"name": "r²SCAN with spin–orbit coupling, in the projected form, by second variation, summed by tetrahedra, without the spins' canting", "program": "dft", "known_error": "On 20 ferromagnetic metals in our tests, given their measured structures and orders, it had the measured easy direction for 16 and the anisotropy constant within a factor of two for 10, but another order can reverse its sign. r²SCAN has no unique form for spins that can tilt. On 60 random magnets with small cells, in the DFT code but with smearing, older PAW data and coarser k-meshes, the spin–orbit part in its multicollinear form, which we trust less, differed from the projected form's by a median of 21%, and had the other sign for 6."}, "notes": ["The anisotropy is for 0 K, and includes the dipolar energy. We haven't tested the orbital moments against measurements.", "An element's sites are numbered as they come in the structure.", "The remaining notes are on the crystal's structure and ground state.", "r²SCAN puts the magnetic metals Cr, Fe and Co too low in energy beside many of their compounds, so one that has been made can seem unstable, most of all where that element is among its competing phases.", "r²SCAN can give a metal moments that are too large, or that the real one lacks, and can choose the wrong order."], "caution": "The crystal's structure or ground state is in some doubt; see the notes after the results.", "structure": {"cell": {"a": 8.852, "b": 3.674, "c": 5.529, "beta": 108.45}, "sites": [["Cr", "2a", 0, 0, 0], ["Ni", "2c", 0, 0, 0.5], ["Pd", "4i", 0.3397, 0, 0.6681], ["Pd", "4i", 0.3389, 0, 0.1724]], "relaxed_in": "r²SCAN", "starting_structure": "a calculated one from the Alexandria database"}, "values": {"anisotropy_constant_MJ_per_m3": 0.32, "anisotropy_energy_meV_per_magnetic_atom": 0.085, "easy_axis": "[0.25 1 −0.02]", "hard_axis": "[0.07 0.22 1]", "direction_is_clear_of_the_k_point_error": true, "spin_magnetisation_T": 0.19, "orbital_moments_μB": {"spins along [0.25 1 −0.02]": {"Cr": 0.016, "Ni": 0.075, "Pd1": 0.01, "Pd2": 0.009}, "spins along [−0.76 1 −0.36]": {"Cr": 0.015, "Ni": 0.075, "Pd1": 0.014, "Pd2": 0.007}}}, "ground_state": {"method": "r²SCAN", "program": "dft", "energy_above_hull_meV_per_atom": 51, "magnetic_order": "ferrimagnetic"}, "notes_on_the_results": {"notes": ["In the calculated order, spins are opposed in half of the Cr–Ni pairs at 2.76 Å and in all of the Cr–Cr pairs at 3.67 Å. The real crystal's pattern can be another.", "Spin–orbit coupling is added to the collinear state by second variation. In r²SCAN the spin moments within atomic spheres are Cr 3.19 and −3.22; Ni 1.11; Pd1 0.13 and 0.08; Pd2 0.12 and 0.06 μB. The magnetic atoms are taken to be those of Cr and Ni.", "The easiest direction is [0.25 1 −0.02]. Spins along [−0.76 1 −0.36] cost 0.085 meV per magnetic atom more, and along [0.07 0.22 1], the hardest, 0.231. The barrier between the first two is K = 0.319 MJ/m³, to within about 0.021 from the k-points and how they are summed. The order has less symmetry than the crystal, and these directions are for one of its domains.", "In meV per magnetic atom, the energy along [−0.76 1 −0.36] less that along [0.25 1 −0.02] is made of +0.097 from spin–orbit coupling in second variation with smearing, −0.001 from removing the smearing and −0.012 from the dipolar fields between the atoms (without a sample's shape). Half the change in each element's spin–orbit energy is Cr −0.029, Ni +0.011, Pd +0.112. That splits what two elements cause together equally between them, and would add up to the first part if second order were exact.", "Orbital moments are means over a site's atoms, projected on orthogonalised (Löwdin) atomic orbitals, in second variation, and positive where parallel to the atom's spin.", "The anisotropy field 2|K|/M would be 4.2 T and the hardness 3.35, but no field, magnetic hardness or energy product is given as a value where μ₀M is under 0.2 T.", "The dipolar part is summed over the spin density of the run without spin–orbit coupling. It leaves out each atom's field on itself, taking an atom to be all the points that lie nearest to it.", "In its projected form, r²SCAN sees the spin density only along the direction that is being tested, so a tilt of the spins away from that direction has no exchange field. Symmetry lets the spins cant when they lie along some of these directions. The projected form leaves out the energy of that canting, which can exceed the whole anisotropy, and reverse its sign.", "The finest k-mesh has 1,920 points. The directions' energies are summed on it by tetrahedra, which have no smearing but converge more slowly with the k-mesh. The density, the spin and orbital moments and the elements' shares have a Gaussian smearing of 0.1 eV. The PAW data and the cutoff, of 528 eV, are the defaults of the DFT code.", "The remaining notes are on the crystal's structure and ground state.", "A non-collinear magnetic order, of which none was calculated, is likely to be lower.", "In its magnetic order, a distortion strains the crystal by up to 0.4% and shifts atoms by up to 0.02 Å, which is averaged out in the structure that is given."]}, "run_times": {"this_property": ["r²SCAN single point (12 atoms, 240 k-points, spin-polarised): 38 s on 16 vCPUs (Intel Xeon).", "NumPy and SciPy, dipolar sum over the spin density: 2 s on 16 vCPUs (Intel Xeon).", "r²SCAN single point with force-theorem magnetic anisotropy, continued from the converged state (12 atoms, 240 k-points, 1,920-point k-mesh for the non-self-consistent bands, spin-polarised): 7.5 min on 16 vCPUs (Intel Xeon).", "Together these used 2.2 vCPU-hours."]}}